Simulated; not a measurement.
{"formula": "Cr3V(PO4)6", "space_group": "P1", "property": "infrared spectrum", "method": {"name": "PBEsol+U (U = 2.8 eV on Cr and 2.4 eV on V), from the harmonic vibrations at Γ and the Born charges", "program": "dft", "known_error": "In our tests of r²SCAN on 200 measured infrared and Raman lines of 41 crystals, half of the frequencies were within 1.6% and nine in ten within 7%, soft ones worst, but no intensity was compared with a measurement; none of those tests was on a magnet or was in PBEsol+U."}, "notes": ["By symmetry, the optical modes are 99A, seen in both Raman and infrared spectra.", "Only a few kinds of bond are examined in naming a mode's motion, so it may also stretch others.", "The lines are at their harmonic, transverse frequencies. Stability away from Γ wasn't calculated. Intensities are areas, averaged over directions and for a mole of the formula as it's written. A relative one has the largest as 100. Only the main shares of the kinetic energy are given.", "The remaining notes are on the crystal's structure and ground state.", "r²SCAN+U can choose the wrong magnetic order, or give one to a crystal that really has none.", "With a U, an order of the d orbitals can distort a crystal far more than it really does."], "caution": "Some of these results are doubtful; see the notes after them.", "structure": {"cell": {"a": 8.207, "b": 8.228, "c": 8.561, "alpha": 61.3, "beta": 89.78, "gamma": 60.1}, "sites": [["Cr", "1a", 0, 0, 0], ["Cr", "1a", 0.2204, 0.5629, 0.6509], ["Cr", "1a", 0.717, 0.5733, 0.1379], ["V", "1a", 0.4931, 0.0106, 0.4843], ["P", "1a", 0.1074, 0.5078, 0.3139], ["P", "1a", 0.328, 0.7803, 0.8225], ["P", "1a", 0.3857, 0.7873, 0.3171], ["P", "1a", 0.6048, 0.0683, 0.8219], ["P", "1a", 0.8279, 0.0641, 0.3177], ["P", "1a", 0.8888, 0.5069, 0.8222], ["O", "1a", 0.09, 0.4586, 0.7913], ["O", "1a", 0.1205, 0.6832, 0.1479], ["O", "1a", 0.1675, 0.483, 0.4955], ["O", "1a", 0.1765, 0.9514, 0.8623], ["O", "1a", 0.1881, 0.9675, 0.1628], ["O", "1a", 0.2576, 0.6475, 0.8074], ["O", "1a", 0.2588, 0.2816, 0.3364], ["O", "1a", 0.3527, 0.9137, 0.6347], ["O", "1a", 0.3547, 0.6605, 0.5054], ["O", "1a", 0.4541, 0.287, 0.8086], ["O", "1a", 0.4604, 0.9155, 0.3409], ["O", "1a", 0.5279, 0.6113, 0.9755], ["O", "1a", 0.5399, 0.6128, 0.2867], ["O", "1a", 0.5439, 0.0897, 0.6403], ["O", "1a", 0.5941, 0.8868, 0.9871], ["O", "1a", 0.6234, 0.1157, 0.34], ["O", "1a", 0.7262, 0.7222, 0.6412], ["O", "1a", 0.8069, 0.0298, 0.8454], ["O", "1a", 0.8366, 0.2613, 0.2746], ["O", "1a", 0.8431, 0.024, 0.1593], ["O", "1a", 0.875, 0.3159, 0.8546], ["O", "1a", 0.8851, 0.5372, 0.9836], ["O", "1a", 0.9021, 0.5493, 0.2887], ["O", "1a", 0.9845, 0.8568, 0.5025]], "relaxed_in": "r²SCAN+U (U = 1 eV on Cr and 1 eV on V)", "starting_structure": "a calculated one from the Materials Project"}, "values": {"infrared_active_lines": 99, "strongest_line_cm-1": null}, "ground_state": {"method": "r²SCAN+U", "program": "dft", "energy_above_hull_meV_per_atom": 61, "magnetic_order": "ferromagnetic"}, "notes_on_the_results": {"notes": ["In r²SCAN+U the gap is under 0.3 eV, so the crystal was relaxed again in PBEsol+U, with a U of 2.8 eV on Cr and 2.4 eV on V. These results are for that crystal, and the structure that is given is the one from which it began. The new cell is 0.8% larger, and its gap on the k-mesh is 0.11 eV. In PBEsol+U the gap is only 0.09 eV, under our limit of 0.1 eV, below which the response to a field may not be converged. So the spectrum's numbers are only as calculated, and none but the number of lines counts as a value.", "The second strongest line, at 979 cm⁻¹, is 95% as strong as the strongest, so a small error could make them change places.", "The Born charges, as means over directions and each element's atoms, are 6.70 for Cr, 8.86 for V, 5.57 for P and −2.60 for O. A line's dipole needn't follow from the mean Born charges, since their principal values run from 3.21 to 9.48 for Cr, from 6.82 to 10.38 for V, from 1.16 to 9.72 for P and from −7.96 to 1.15 for O.", "The remaining notes are on the crystal's structure and ground state.", "The crystal's relaxation began in space group R3 with 34 atoms in the primitive cell, and didn't keep that symmetry.", "In our tests on oxides of tetravalent or pentavalent Cr, so narrow a gap in r²SCAN with a U was typically a quarter of HSE06's. So it may be several times too narrow, though the only one that we could set against measurement was too wide."]}, "run_times": {"this_property": ["PBEsol+U single point, 9 runs (34 atoms, spin-polarised): from 15 s (3×3×3 k-mesh) to 8.4 min (192 k-points) on 16 vCPUs, summing to 12 min.", "PBEsol+U search for the lowest filling of the orbitals (34 atoms, 8 k-points, spin-polarised, light settings): 5.3 min on 4 vCPUs (Intel Xeon).", "PBEsol+U relaxation, 3 runs (34 atoms, spin-polarised): from 2.2 min (5×5×5 k-mesh, 5 steps) to 3.9 min (6×6×6 k-mesh, 2 steps) on 16 vCPUs, summing to 9.0 min.", "PBEsol+U single point with band energies, 2 runs (34 atoms, 6×6×6 k-mesh, spin-polarised): 4.0 min (bands at 38 k-points) and 7.1 min (bands at 230 k-points) on 16 vCPUs (Intel Xeon).", "PBEsol+U DFPT Γ-point phonons, permittivity and Born charges with their ground state (34 atoms, 5×5×5 k-mesh, 210-point k-mesh for the density and further k-points of its own for the field's response, spin-polarised): 33 min on 32 vCPUs (AMD EPYC).", "Together these used 27 vCPU-hours."]}}